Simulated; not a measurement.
{"reaction": "[Cu(C₆H₅O)(H₂O)₅]⁺ + e⁻ ⇌ [Cu(C₆H₅O)(H₂O)₂] + 3 H₂O", "what": "Reduction of Cu(II) with 1 × phenolate, at a net charge of +1, to Cu(I), with no proton", "ligand": {"name": "phenolate", "as_a_neutral_molecule": "C₆H₆O", "SMILES_without_its_movable_protons,_and_with_its_donors_numbered": "[O-:1]c1ccccc1"}, "about": "An equilibrium in water at 25 °C and infinite dilution, of the sort that decides what wet etches, cleans and polishes dissolve and keep in solution. A complex here has one central atom, and is given in its lowest form found, with whatever number of bound waters that has. Ions and ligands are crossed to fill series, so many of these species would really precipitate, polymerise or react further, or form too slowly to be seen, and none of that is considered.", "series": ["Reduction of M(II) with 1 × phenolate, at a net charge of +1, to M(I), with no proton", "Reduction of Cu(II) with 1 × L, at a net charge of +1, to Cu(I), with no proton", "Reduction of Cu(II) with n × phenolate, at a net charge of +2 − n, to Cu(I), with no proton", "Reduction of Cu(II) with 1 × phenolate, at a net charge of q, to Cu(I), with no proton"], "method": {"solvent": "There are two models of the water, both inside a continuum. The fuller one gives each solute 12 explicit outer waters, beyond any that are bound to its centre. The other has no outer waters. The continuum has no hydrogen bonds, and hydrates small or highly charged ions too weakly, so without outer waters a reaction that neutralises charge is often too favourable by many powers of ten.", "structures": "The learned potential OrbMol-v2, with a cheap continuum and corrections from DFT, searched the number of bound waters, the donors, the protons' places, the shape and the conformation. The lowest forms were then relaxed in B3LYP-D4 by PySCF, in C-PCM water with SMD's radii, with def2-SVP on H to F, def2-TZVP on heavier atoms (less the main groups' f functions), and diffuse functions on N, chalcogens and halogens. They were ranked by their free energy in ωB97M-V, the main method, less 8 kJ/mol for each bound water, which is our estimate of its gain from outer waters. The lowest was given outer waters, as were any close second and any likely form with one or two more bound waters, which may last only among outer ones. The lowest of those was then taken, by that method and the potential's vibrations, or by DFT's own where those were in doubt. It's used in every method. The model with no outer waters uses the form from which that cluster was begun, which needn't be its own lowest. Except under its clusters, a species is described below as it is with no outer waters.", "outer_waters": "The learned potential searched about 250 arrangements of the outer waters on that form, and B3LYP-D4 relaxed the whole of the likeliest cluster in which the solute keeps its protons and ligands. Its vibrations are from one-sided differences of DFT's forces, less the potential's estimate of their anharmonic error. A solute X has the chemical potential of X(H₂O)₁₂, less that of (H₂O)₁₂ at a twelfth of the liquid's concentration. One minimum so stands for the liquid's many arrangements. Bound waters may come off as it relaxes, which leaves more than 12 outer ones, and those further ones are subtracted at water's own chemical potential. The solute's conformation isn't searched again among the waters, so it may keep an inner hydrogen bond that they would really open. A free ligand, or an ion with only water's ligands, usually has the mean of two or three independent searches. Any CCSD(T) value with outer waters is ωB97M-V's, plus what CCSD(T) changes in the reaction without them, in which each proton is for this counted as H₃O⁺ less H₂O. There is none if a species has another form among the waters.", "free_energies": "All methods share the terms for nuclear motion: a rigid rotor with B3LYP-D4's unscaled harmonic vibrations, from differences of its forces, with Grimme's free-rotor entropy for modes under about 100 cm⁻¹. Small imaginary wavenumbers, which waters' nearly free turns often give, count as real. The terms include the spin's multiplicity and the symmetry number, which for a complex and its clusters is that of its donors on the nearest ideal polyhedron, halved if it's chiral and its ligand isn't. A linear complex has the whole molecule's, if that is larger. Other forms, conformers and orbital degeneracy aren't counted. Solutes are at 1 mol/L, and water is the pure liquid.", "energies": "Final energies are single points by PySCF, in the def2-TZVPD basis with density fitting, in SMD's continuum of water at 25 °C, with SMD18's radii for Br and I and at least 2 Å for each metal. Elements past Kr have def2's scalar-relativistic core potentials, and there is no other relativity, no spin–orbit coupling and no counterpoise correction. The second continuum is C-PCM, with 1.2 times the van der Waals radii (1.32 Å for H, and at least 2.4 Å for metals) and no surface tensions. The values in a vacuum are on the same structures. There most ions with two or more negative charges don't bind their last electrons, which only the basis holds in. Open shells are unrestricted. Several fillings of the centre's open shell were tried where its levels lie close.", "water": "With outer waters, a water molecule's chemical potential is the step from (H₂O)₁₂ to (H₂O)₁₃, by the means of about 16 searches of each. Without them, it's that of one molecule in the continuum, at 55.34 mol/L.", "protons": "With outer waters, the proton's chemical potential is calculated, as the step from (H₂O)₁₂ to H⁺(H₂O)₁₂. Without them it isn't calculated: its hydration free energy is −1112.5 kJ/mol, which Tissandier and colleagues derived from measurements (as given by Kelly, Cramer and Truhlar, J. Phys. Chem. B 111, 408).", "electrons": "The electron is at the standard hydrogen electrode, with H₂ gas at 1 bar calculated in the same method.", "properties": "Charges, spins and Wiberg's bond orders are of ωB97M-V's orbitals in SMD, in intrinsic atomic orbitals that are built on the free atoms' Hartree–Fock orbitals. The frontier levels are that calculation's too, where the lowest empty one is often a diffuse state, and the dipole is about the centre of mass.", "tests": "Of 464 species that were searched again with twice the starts, 13 came out over 14 kJ/mol lower with outer waters, which is 2.5 powers of ten in a constant, and 13 as much higher. The largest fall was 25 kJ/mol. Of 925 searches of outer waters on ions that had several, 1 ended over 25 kJ/mol above their middle one, or the lower of two. Such a stray is left out, but wouldn't be noticed in a complex with a ligand, which nearly always has only one. In 189 reactions with no outer waters, ωB97M-V/def2-QZVPPD was 2.9 kJ/mol from the main method on average (4.2% of their free energies' mean size). In 189 reactions with no outer waters, ωB97M-V by Psi4 was 0.9 kJ/mol from the main method on average (1.3% of their free energies' mean size).", "runs": "The runs below include those on rival forms, whose warnings needn't apply to the forms that are used."}, "results": [{"model": "with 12 outer waters", "equation": "[Cu(C₆H₅O)(H₂O)₅]⁺ + e⁻ ⇌ [Cu(C₆H₅O)(H₂O)₂] + 3 H₂O", "known_error": "Against 76 potentials that were measured, or follow from measured constants, ωB97M-V's values with 12 outer waters were 0.20 V off on average (34% of their mean size), with a mean error of +0.12. The other methods' average misses were: PBE0-D3(BJ) 0.19, r²SCAN-D4 0.31, CCSD(T) 0.08 (on 12). Between like-charged cases that differ only in the ion or the ligand, the 104 changes were off by 35% of their measured mean size, and 96% of the 83 of 0.2 V or more had the right sign. Within one oxidation state, the 46 changes were off by 14% of their measured mean size, and 100% of the 35 of 0.2 V or more had the right sign. The check of ωB97M-V, whose marks were 0.3 V, 50% and 85%, was passed. For the 4 with this case's charges, the mean error was +0.19. For the 12 with this ion, the mean error was −0.09, with a standard deviation of 0.09. Too few have this ligand to give an error for those.", "scatter": "Independent searches of one solute's outer waters scatter by about 6 kJ/mol, which here is a standard deviation of about 0.08 in the value.", "standard potential against the hydrogen electrode, in V": {"ωB97M-V": 0.02, "PBE0-D3(BJ)": 0.27, "r²SCAN-D4": -0.07}, "agreement": "The 3 methods differ in sign, and span 0.34. They share the structures and the model of the water, whose errors aren't in that spread."}, {"model": "with no outer waters", "equation": "[Cu(C₆H₅O)(H₂O)₅]⁺ + e⁻ ⇌ [Cu(C₆H₅O)(H₂O)] + 4 H₂O", "known_error": "Against 76 potentials that were measured, or follow from measured constants, ωB97M-V's values with no outer waters were 0.47 V off on average (83% of their mean size), with a mean error of +0.43. The other methods' average misses were: PBE0-D3(BJ) 0.36, r²SCAN-D4 0.27, LC-ωPBE-D3(BJ) 0.44, CCSD(T) 0.29 (on 12). Between like-charged cases that differ only in the ion or the ligand, the 104 changes were off by 29% of their measured mean size, and 99% of the 83 of 0.2 V or more had the right sign. Within one oxidation state, the 46 changes were off by 18% of their measured mean size, and 100% of the 35 of 0.2 V or more had the right sign. The check of ωB97M-V, whose marks were 0.3 V, 50% and 85%, was missed. For the 4 with this case's charges, the mean error was +0.48. For the 12 with this ion, the mean error was +0.38, with a standard deviation of 0.18. Too few have this ligand to give an error for those.", "standard potential against the hydrogen electrode, in V": {"ωB97M-V": 0.65, "PBE0-D3(BJ)": 0.48, "r²SCAN-D4": 0.14, "LC-ωPBE-D3(BJ)": 0.78}, "agreement": "The 4 methods agree in sign, and span 0.64, or 98% of ωB97M-V's value. They share the structures and the model of the water, whose errors aren't in that spread.", "in_another_continuum": {"ωB97M-V in C-PCM": 0.68}}], "free_energy's_parts_kJ_per_mol, with H₂ as the reductant": {"ωB97M-V energy in a vacuum": 1067.4, "ωB97M-V SMD solvation": 112.4, "the protons' cited hydration": -1112.5, "B3LYP-D4 nuclear motion, with spin and symmetry": -129.7, "total with no outer waters": -62.4, "ωB97M-V change to the model with outer waters": 60.4, "total with 12 outer waters": -2.0}, "species": [{"species": "[Cu(C₆H₅O)(H₂O)₅]⁺", "spin": "doublet", "spins_tried": ["doublet"], "ωB97M-V_⟨S²⟩": 0.753, "coordination_number": 6, "shape": "octahedral", "opposite_each_other": ["H₂O and H₂O", "H₂O and H₂O", "H₂O and phenolic O of C₆H₅O"], "bonds_to_the_centre": [{"donor": "phenolic O of C₆H₅O", "B3LYP-D4_lengths_Å": [1.905], "ωB97M-V_bond_orders": [0.33]}, {"donor": "H₂O", "B3LYP-D4_lengths_Å": [2.051, 2.202, 2.206, 2.264, 2.272], "ωB97M-V_bond_orders": [0.15, 0.11, 0.11, 0.09, 0.09]}], "ωB97M-V_charges_e": {"Cu": 1.42, "C₆H₅O": -0.74, "H₂O, on average": 0.06}, "ωB97M-V_spin_on_the_centre": 0.76, "most_positive_proton": {"on": "O", "ωB97M-V_charge_e": 0.438, "B3LYP-D4_bond_length_Å": 0.972}, "ωB97M-V_levels_eV": {"highest filled": -8.248, "lowest empty": -0.829}, "ωB97M-V_dipole_D": 11.88, "ωB97M-V_SMD_solvation_energy_kJ_per_mol": -330.9, "B3LYP-D4_zero_point_energy_kJ_per_mol": 563.5, "symmetry_number": 4, "searched": {"relaxations by the learned potential": 176, "constitutions ranked by DFT": 8, "forms that DFT began to relax": 9}, "other_forms": [{"form": "[Cu(C₆H₅O)(H₂O)₄]⁺", "spin": "doublet", "shape": "square pyramidal", "donors": {"phenolic O of C₆H₅O": 1, "H₂O": 4}, "free_energy_above_it_with_no_outer_waters_kJ_per_mol": {"ωB97M-V": 1.0, "PBE0-D3(BJ)": -3.0, "r²SCAN-D4": -0.3, "LC-ωPBE-D3(BJ)": -5.1}}], "B3LYP-D4_harmonic_wavenumbers_cm⁻¹": "62i 21 26 46 59 69 77 84 98 104 115 124 130 144 147 153 156 177 209 225 240 261 323 385 397 414 417 423 432 442 460 472 484 494 524 552 576 620 626 714 801 847 851 934 1002 1002 1022 1038 1086 1148 1160 1290 1300 1352 1472 1500 1572 1572 1577 1580 1582 1610 1631 3171 3176 3185 3188 3198 3722 3745 3756 3759 3761 3813 3819 3832 3836 3836", "B3LYP-D4_atoms_Å": "Cu 0.000 0.000 0.000; O -1.109 -1.389 0.684; C -2.376 -1.101 0.990; C -3.412 -1.294 0.046; C -4.734 -0.991 0.372; C -5.059 -0.485 1.638; C -4.042 -0.289 2.581; C -2.715 -0.592 2.267; H -3.154 -1.687 -0.941; H -5.522 -1.150 -0.370; H -6.096 -0.247 1.887; H -4.285 0.102 3.573; H -1.919 -0.445 3.001; O -1.423 1.661 0.287; O 1.343 1.360 -0.744; O -0.767 -0.139 -2.126; O 0.930 0.396 2.034; O 1.507 -1.536 -0.470; H 1.376 -2.331 0.072; H 0.426 -0.140 2.668; H -0.500 -0.988 -2.513; H -2.051 1.476 1.006; H 0.992 1.838 -1.514; H -1.737 -0.172 -2.114; H 1.600 2.048 -0.108; H 2.415 -1.250 -0.281; H -0.979 2.485 0.545; H 0.793 1.311 2.328", "its_clusters_with_outer_waters": [{"hydrogen_bonds_given_to_the_outer_waters": 10, "hydrogen_bonds_taken_from_them": 5, "ωB97M-V_charge_on_them_e": 0.31, "B3LYP-D4_bonds_to_the_centre_Å": {"phenolic O of C₆H₅O": [1.979], "H₂O": [2.024, 2.041, 2.079, 2.433, 2.482]}, "ωB97M-V_chemical_potential_less_that_with_no_outer_waters_kJ_per_mol": -23.0}], "the_first_cluster's_B3LYP-D4_atoms_Å": "Cu 0.000 0.000 0.000; O -0.967 -1.331 1.100; C -2.252 -1.656 0.836; C -2.562 -2.621 -0.143; C -3.891 -2.946 -0.421; C -4.937 -2.324 0.272; C -4.634 -1.379 1.261; C -3.307 -1.047 1.544; H -1.750 -3.099 -0.690; H -4.112 -3.692 -1.189; H -5.976 -2.578 0.050; H -5.439 -0.892 1.817; H -3.076 -0.306 2.308; O -1.694 1.682 0.466; O 1.078 1.363 -1.071; O -0.936 -0.423 -1.744; O 1.119 0.624 1.637; O 1.804 -1.607 -0.569; H 1.594 -2.326 0.071; H 0.702 0.346 2.488; H -0.740 -1.340 -2.061; H -2.467 1.322 -0.019; H 0.495 1.837 -1.725; H -1.911 -0.290 -1.669; H 1.401 2.073 -0.472; H 2.600 -1.162 -0.206; H -1.908 1.677 1.429; H 1.186 1.610 1.631; O -0.447 2.932 -2.665; H -1.311 2.616 -3.004; H -0.671 3.523 -1.915; O 0.673 -3.442 1.133; H 0.990 -3.586 2.053; H 0.014 -2.698 1.184; O -0.864 4.137 -0.172; H -1.296 3.278 0.090; H -1.462 4.843 0.116; O -3.426 0.558 -1.395; H -3.484 1.097 -2.215; H -4.246 0.048 -1.319; O 0.236 -2.720 -2.576; H 0.056 -3.567 -2.106; H 0.979 -2.338 -2.062; O 3.693 -0.091 0.814; H 4.211 -0.585 1.467; H 2.872 0.175 1.284; O 1.438 3.222 0.957; H 0.664 3.756 0.654; H 2.151 3.844 1.164; O -0.055 -5.019 -0.988; H 0.232 -4.555 -0.163; H 0.652 -5.654 -1.179; O -2.990 2.085 -3.630; H -2.921 1.555 -4.440; H -3.558 2.835 -3.872; O 1.576 -3.798 3.740; H 2.008 -2.999 4.079; H 0.844 -3.958 4.357; O -0.448 -0.444 3.530; H -0.230 -1.120 4.189; H -0.723 -0.920 2.694; O -2.001 1.817 3.206; H -1.460 1.045 3.489; H -1.501 2.594 3.498"}, {"species": "[Cu(C₆H₅O)(H₂O)]", "spin": "singlet", "coordination_number": 2, "shape": "linear", "opposite_each_other": ["H₂O and phenolic O of C₆H₅O"], "bonds_to_the_centre": [{"donor": "phenolic O of C₆H₅O", "B3LYP-D4_lengths_Å": [1.848], "ωB97M-V_bond_orders": [0.28]}, {"donor": "H₂O", "B3LYP-D4_lengths_Å": [1.922], "ωB97M-V_bond_orders": [0.19]}], "ωB97M-V_charges_e": {"Cu": 0.72, "C₆H₅O": -0.83, "H₂O": 0.11}, "most_positive_proton": {"on": "O", "ωB97M-V_charge_e": 0.446, "B3LYP-D4_bond_length_Å": 0.973}, "ωB97M-V_levels_eV": {"highest filled": -7.843, "lowest empty": 0.609}, "ωB97M-V_dipole_D": 10.89, "ωB97M-V_SMD_solvation_energy_kJ_per_mol": -95.3, "B3LYP-D4_zero_point_energy_kJ_per_mol": 310.4, "symmetry_number": 1, "searched": {"relaxations by the learned potential": 176, "constitutions ranked by DFT": 7, "forms that DFT began to relax": 9}, "B3LYP-D4_harmonic_wavenumbers_cm⁻¹": "37 57 72 138 144 227 268 423 437 456 526 528 604 646 654 705 778 833 858 905 989 998 1009 1039 1084 1145 1163 1298 1305 1353 1475 1506 1587 1612 1638 3151 3164 3173 3180 3193 3733 3798", "B3LYP-D4_atoms_Å": "Cu 0.000 0.000 0.000; O -0.108 1.457 -1.132; C 0.264 2.703 -0.832; C 0.104 3.726 -1.798; C 0.482 5.041 -1.518; C 1.029 5.383 -0.274; C 1.193 4.380 0.689; C 0.818 3.061 0.419; H -0.322 3.465 -2.770; H 0.345 5.810 -2.284; H 1.322 6.414 -0.059; H 1.618 4.624 1.667; H 0.949 2.282 1.177; O 0.023 -1.609 1.051; H 0.906 -1.974 1.236; H -0.419 -1.541 1.915", "forms_compared_with_outer_waters": {"about": "Each is from its own search, and as DFT left it. Their free energies are by ωB97M-V and the learned potential's vibrations, and are unsure by about 10 kJ/mol. ", "forms": [{"form": "[Cu(C₆H₅O)(H₂O)₂]", "spin": "singlet", "shape": "T-shaped", "donors": {"phenolic O of C₆H₅O": 1, "H₂O": 2}, "free_energy_kJ_per_mol": 0}, {"form": "[Cu(C₆H₅O)(H₂O)]", "spin": "singlet", "shape": "linear", "donors": {"phenolic O of C₆H₅O": 1, "H₂O": 1}, "free_energy_kJ_per_mol": 1}]}, "its_clusters_with_outer_waters": [{"its_form_in_this_cluster": {"form": "[Cu(C₆H₅O)(H₂O)₂]", "spin": "singlet", "shape": "T-shaped", "donors": {"phenolic O of C₆H₅O": 1, "H₂O": 2}}, "hydrogen_bonds_given_to_the_outer_waters": 4, "hydrogen_bonds_taken_from_them": 4, "ωB97M-V_charge_on_them_e": 0.02, "B3LYP-D4_bonds_to_the_centre_Å": {"phenolic O of C₆H₅O": [1.907], "H₂O": [1.928, 2.438]}, "ωB97M-V_chemical_potential_less_that_with_no_outer_waters_kJ_per_mol": -5.8}], "the_first_cluster's_B3LYP-D4_atoms_Å": "Cu 0.000 0.000 0.000; O -0.228 1.678 -0.876; C -0.014 2.880 -0.315; C -0.313 4.051 -1.044; C -0.099 5.312 -0.483; C 0.417 5.441 0.813; C 0.717 4.283 1.542; C 0.506 3.018 0.989; H -0.716 3.953 -2.056; H -0.340 6.205 -1.066; H 0.582 6.429 1.249; H 1.121 4.364 2.555; H 0.742 2.112 1.557; O 0.038 -1.519 1.187; H -0.079 -2.419 0.767; H 0.776 -1.609 1.851; O 0.279 -1.219 -2.094; H 0.693 -0.526 -2.652; H 0.894 -1.986 -2.029; O 1.690 -3.544 -1.629; H 2.510 -3.403 -1.132; H 1.021 -3.802 -0.951; O -2.441 -1.348 -2.286; H -1.453 -1.351 -2.279; H -2.673 -0.422 -2.038; O -0.355 -3.941 0.149; H -0.478 -4.494 0.955; H -1.254 -3.865 -0.255; O -3.347 -3.903 1.911; H -2.577 -4.476 2.129; H -3.262 -3.735 0.944; O 0.891 1.217 -3.270; H 0.490 1.492 -2.401; H 1.800 1.550 -3.245; O -0.942 -5.193 2.537; H -0.631 -4.624 3.282; H -0.799 -6.111 2.812; O -2.798 1.337 -1.638; H -2.955 1.854 -2.442; H -1.850 1.517 -1.397; O -2.900 -3.519 -0.798; H -2.811 -2.675 -1.325; H -3.302 -4.165 -1.398; O 1.812 -1.884 3.152; H 2.540 -2.482 2.923; H 1.187 -2.428 3.689; O -2.070 -1.698 3.063; H -2.622 -2.413 2.667; H -1.408 -1.504 2.365; O -0.250 -3.251 4.349; H -0.376 -3.339 5.306; H -0.974 -2.649 4.025; O -5.738 -5.140 2.514; H -5.658 -6.057 2.212; H -4.872 -4.725 2.283"}], "run_times": ["a search by a learned potential (OrbMol-v2, with a cheap continuum), with single points and forces by B3LYP-D4 in C-PCM water in PySCF, 2 runs (22 to 28 atoms): 448 to 701 s each on 8 vCPUs (Intel Xeon).", "relaxation of the likeliest forms by B3LYP-D4 in C-PCM water, in PySCF (28 atoms): 1,635 s on 16 vCPUs (AMD EPYC).", "a search by a learned potential (OrbMol-v2, with a cheap continuum), with single points by B3LYP-D4 in C-PCM water in PySCF (3 atoms): 18 s on 8 vCPUs (AMD EPYC).", "relaxation of the likeliest forms by B3LYP-D4 in C-PCM water, in PySCF (3 atoms): 17 s on 4 vCPUs (AMD EPYC).", "vibrations by B3LYP-D4 in C-PCM water, in PySCF, 2 runs (2 to 3 atoms): 5 to 7 s each on 4 vCPUs (AMD EPYC).", "def2-TZVPD single points in PySCF, in four functionals in SMD water, and in ωB97M-V also in C-PCM and a vacuum, 6 runs (2 to 25 atoms): 5 to 2,207 s each on 4 vCPUs (AMD EPYC, Intel Xeon).", "def2-TZVPD single points in PySCF, in four functionals in SMD water, and in ωB97M-V also in C-PCM and a vacuum, 2 runs (28 atoms): 1,000 to 1,004 s each on 8 vCPUs (AMD EPYC).", "vibrations by B3LYP-D4 in C-PCM water, in PySCF, 3 runs (16 to 28 atoms): 190 to 1,801 s each on 16 vCPUs (AMD EPYC, Intel Xeon).", "a search of outer waters by a learned potential (OrbMol-v2, with a cheap continuum), 3 runs (52 to 64 atoms): 781 to 1,457 s each on 32 vCPUs (AMD EPYC, Intel Xeon).", "relaxation with outer waters by B3LYP-D4 in C-PCM water, in PySCF (64 atoms): 2,183 s on 32 vCPUs (Intel Xeon).", "vibrations with outer waters by B3LYP-D4 in C-PCM water, in PySCF, 7 runs (55 to 64 atoms): 2,067 to 3,825 s each on 32 vCPUs (AMD EPYC, Intel Xeon).", "def2-TZVPD single points in PySCF, in three functionals in SMD water, 2 runs (55 to 64 atoms): 791 to 2,138 s each on 32 vCPUs (AMD EPYC).", "relaxation of the likeliest forms by B3LYP-D4 in C-PCM water, in PySCF (22 atoms): 632 s on 8 vCPUs (Intel Xeon).", "a search for forms with more bound waters by a learned potential (OrbMol-v2, with a cheap continuum), with single points by B3LYP-D4 in C-PCM water in PySCF (22 atoms): 130 s on 8 vCPUs (AMD EPYC).", "relaxation with outer waters by B3LYP-D4 in C-PCM water, in PySCF, 2 runs (52 to 55 atoms): 653 to 1,082 s each on 16 vCPUs (AMD EPYC).", "def2-TZVPD single points in PySCF, in three functionals in SMD water (52 atoms): 1,374 s on 16 vCPUs (AMD EPYC).", "relaxation by B3LYP-D4 in C-PCM water, in PySCF (2 atoms): 17 s on 4 vCPUs (AMD EPYC)."]}